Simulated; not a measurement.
{"formula": "Ag3Mg2SnS6", "space_group": "C2/m", "property": "plasma frequency and Fermi velocity", "method": {"name": "r²SCAN", "program": "The DFT code and BoltzTraP2 26.3.1", "known_error": "In our tests on 28 metals, its plasma frequencies missed the measured ones by 13% in the median and were mostly too high, most of all in the magnets Fe and FeSn, at 1.7 and 2.6 times the measured."}, "notes": ["BoltzTraP2 interpolated the bands from 1828 irreducible k-points. The sums over the Fermi surface are at 300 K, without spin–orbit coupling. The plasma frequency is Drude's, unscreened. All electrons are taken to have one mean free path λ, which isn't calculated. Correlations that make electrons heavier are left out."], "structure": {"cell": {"a": 6.495, "b": 11.256, "c": 6.515, "beta": 106.61}, "sites": [["Ag", "2a", 0, 0, 0], ["Ag", "4g", 0, 0.3362, 0], ["Mg", "4h", 0, 0.1672, 0.5], ["Sn", "2d", 0, 0.5, 0.5], ["S", "4i", 0.2339, 0, 0.7239], ["S", "8j", 0.227, 0.3357, 0.7344]], "relaxed_in": "r²SCAN", "starting_structure": "a calculated one from the Alexandria database"}, "values": {"plasma_frequency_eV": 2.45, "rms_fermi_velocity_1e5_m_per_s": 2.89, "resistivity_times_mean_free_path_1e-16_ohm_m2": 26.7, "lowest_plasma_frequency_eV": 2.13, "highest_plasma_frequency_eV": 2.94, "resistivity_times_mean_free_path_along_best_axis_1e-16_ohm_m2": 20.6, "resistivity_times_mean_free_path_along_worst_axis_1e-16_ohm_m2": 36.4}, "ground_state": {"method": "r²SCAN", "program": "dft", "energy_above_hull_meV_per_atom": 69, "magnetic_order": "none"}, "notes_on_the_results": {"notes": ["The plasma frequency is 2.94 eV at 3° from c, 2.19 at 3° from the normal to the bc plane and 2.13 along b, with a root mean square of 2.45. On their own k-mesh, these sums have 0.52 states per eV and atom at the Fermi level.", "The resistivity times λ is 20.6 × 10⁻¹⁶ Ω m² at 5° from the normal to the ab plane, 27.5 at 5° from a and 36.4 along b, with a harmonic mean of 26.7.", "The remaining notes are on the crystal's structure and ground state.", "The ground state's Fermi level lies about 0.4 eV below a gap of about 0.9 eV, with 1 hole between them for every 12 atoms."]}, "run_times": {"this_property": ["r²SCAN single point with band energies, 8 runs (12 atoms, 192 k-points): from 9 s (bands at 94 k-points) to 27 s (bands at 914 k-points) on 16 vCPUs (AMD EPYC), summing to 2.7 min.", "BoltzTraP2, band interpolation and Boltzmann transport, 4 runs (12 atoms, 5 bands): from 3 s (249 irreducible k-points) to 19 s (1,828 irreducible k-points) on 4 vCPUs (Intel Xeon), summing to 30 s.", "Together these used 45 vCPU-minutes."]}}